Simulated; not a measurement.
{"formula": "KCuTiSeS2", "space_group": "P2_1/m", "property": "relaxed structure and formation energy", "method": {"name": "r²SCAN", "program": "dft", "known_error": "On compounds other than oxides and halides in our tests, it missed measured formation enthalpies by 0.06 eV per atom and volumes by 1.6% on average. Its competing phases and elements may have used any of our builds. Put on one zero, their energies agreed within 0.13 meV per atom in nine of ten, but about one magnetic run in fifty ended in another state."}, "notes": ["A learned potential took the relaxation's first steps, and DFT finished it. No distortion of lower symmetry was looked for, except any that an order of spins or orbitals brings, so the crystal may be unstable against one.", "The hull is built from a list of measured and predicted phases of these elements, in the same method. Most of those were relaxed by a learned potential and then loosely by DFT, which in a few left the potential's cell as it was.", "In our tests the cohesive energies of 22 transition metals missed by 0.4 eV per atom on average, and a compound carries its elements' errors in proportion.", "A label such as S1 counts that element's sites, in the structure's order.", "Our list of phases has no other structure of this formula, so none was compared.", "r²SCAN puts Cu's and Ag's filled d levels too high, so such a compound's gap is typically 0.6 to 1.1 eV too narrow, and can close."], "caution": "Some of these results are doubtful; see the notes after them.", "values": {"formation_energy_eV_per_atom": -1.261, "energy_above_hull_meV_per_atom": 1, "cohesive_energy_eV_per_atom": 4.24, "band_gap_eV": 0.0, "states_at_fermi_level_per_eV_per_atom": 0.08, "unenhanced_sommerfeld_coefficient_mJ_per_K2_per_mol_of_atoms": 0.18, "density_g_per_cm3": 3.79, "volume_Å3_per_atom": 21.45, "magnetic_order": "none", "dimensions_of_bonding": 3, "is_polar": false, "nearest_neighbours_Å": {"Cu–S": 2.25, "Cu–Se": 2.43, "Ti–S": 2.47, "K–S": 3.15}, "neighbours": {"K": "5 S (2 at 3.15, 2 at 3.22 and 1 at 3.35 Å), 3 Se (2 at 3.35 and 1 at 4.01 Å), 2 K at 3.66 Å and 3 Cu (2 at 3.80 and 1 at 3.96 Å)", "Cu": "1 S at 2.25 Å, 3 Se (2 at 2.43 and 1 at 2.52 Å), 2 Cu at 2.63 Å and 2 Ti at 2.95 Å [CuSSe₃ tetrahedron, angles 98 to 116°]", "Ti": "5 S (2 at 2.47, 1 at 2.49 and 2 at 2.50 Å), 1 Se at 2.52 Å and 2 Cu at 2.95 Å [TiS₅Se octahedron, angles 82 to 100°]", "Se": "3 Cu (2 at 2.43 and 1 at 2.52 Å), 1 Ti at 2.52 Å and 3 K (2 at 3.35 and 1 at 4.01 Å)", "S1": "1 Cu at 2.25 Å, 2 Ti at 2.47 Å and 3 K (2 at 3.22 and 1 at 3.35 Å)", "S2": "3 Ti (1 at 2.49 and 2 at 2.50 Å) and 2 K at 3.15 Å"}, "shortest_distances_of_other_pairs_Å": {"Ti–Ti": 3.66}, "lowest_mixture_of_other_formulas": [{"formula": "KCuTiS3", "space_group": "Pnma", "share_of_atoms": 0.471, "formation_energy_eV_per_atom": -1.308, "structure_is_by_analogy": true}, {"formula": "K2Cu2TiSe4", "space_group": "P4_2/mcm", "share_of_atoms": 0.353, "formation_energy_eV_per_atom": -1.116, "structure_is_from": "our own calculations"}, {"formula": "KTi3S6", "space_group": "R-3", "share_of_atoms": 0.098, "formation_energy_eV_per_atom": -1.623, "structure_is_by_analogy": true}, {"formula": "CuTi2S4", "space_group": "Fd-3m", "share_of_atoms": 0.069, "formation_energy_eV_per_atom": -1.359, "structure_is_from": "the Materials Project"}, {"formula": "Se", "share_of_atoms": 0.01}], "energy_above_that_mixture_meV_per_atom": 1}, "structure": {"cell": {"a": 8.21, "b": 3.656, "c": 9.285, "beta": 112.53}, "sites": [["K", "2e", 0.2263, 0.25, 0.244], ["Cu", "2e", 0.0809, 0.25, 0.6044], ["Ti", "2e", 0.6831, 0.25, 0.1577], ["Se", "2e", 0.754, 0.25, 0.4468], ["S", "2e", 0.1222, 0.25, 0.858], ["S", "2e", 0.5334, 0.25, 0.8683]], "relaxed_in": "r²SCAN", "before_relaxation": {"source": "a calculated one from the Open Quantum Materials Database", "space_group": "P2_1/m", "cell": {"a": 8.106, "b": 3.65, "c": 9.479, "beta": 113.2}, "sites": [["K", "2e", 0.2397, 0.25, 0.2545], ["Cu", "2e", 0.0797, 0.25, 0.6062], ["Ti", "2e", 0.6866, 0.25, 0.1558], ["Se", "2e", 0.746, 0.25, 0.4402], ["S", "2e", 0.1134, 0.25, 0.8549], ["S", "2e", 0.5354, 0.25, 0.8731]]}}, "notes_on_the_results": {"notes": ["The states at the Fermi level are averaged over about 0.1 eV. Its bands overlap so little that this average may be what gives it most of them, so they and the Sommerfeld coefficient are only rough.", "Through its 3 Se and 1 S, Cu shares edges with 2 Cu and 2 Ti, and corners with 2 Cu (Cu–Se–Cu 98°) and 1 Ti. Through its 1 Se and 5 S, Ti shares edges with 2 Cu and 4 Ti, and a corner with 1 Cu. That count leaves out K.", "The formation energy is relative to bcc K, fcc Cu, ω-Ti (lower in r²SCAN than its usual form), trigonal Se and orthorhombic S₈.", "No lower state came from starting with parallel spins.", "Any gap is under 0.05 eV, as the valence and conduction bands touch or nearly do. They are at most 0.01 eV apart."]}, "run_times": {"relaxation_and_ground_state": ["The learned potential PET-MAD, first guess at the structure, which DFT may not use (12 atoms): 8 s on 4 vCPUs (AMD EPYC).", "r²SCAN single point, 2 runs (12 atoms): 19 s (36 k-points, spin-polarised) and 25 s (120 k-points, light settings) on 4 vCPUs (Intel Xeon).", "r²SCAN single point, 3 runs (12 atoms): from 14 s (350 k-points) to 17 s (120 k-points, spin-polarised, light settings) on 16 vCPUs (Intel Xeon), summing to 47 s.", "r²SCAN relaxation (12 atoms, 144 k-points, 6 steps): 14 s on 16 vCPUs (Intel Xeon).", "r²SCAN single point with band energies, 2 runs (12 atoms, 168 k-points): 12 s (bands at 16 k-points) and 27 s (bands at 262 k-points) on 16 vCPUs (Intel Xeon).", "Together these used 30 vCPU-minutes."]}}